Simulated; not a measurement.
{"formula": "BaAg2SnSe4", "space_group": "I222", "property": "dielectric response", "method": {"name": "r²SCAN perturbation theory for the field, and r²SCAN+rVV10 finite displacements for the vibrations, at 0 K", "program": "dft"}, "notes": ["In our tests on crystals that have gaps under 1.5 eV and no Pb or Bi, the electronic permittivity was up to 40% off.", "The indices and the reflectance, at normal incidence, hold well below the gap and above the vibrations, and the polarisability is by Clausius and Mossotti's relation. A single permittivity is a mean over directions, and the single index and the reflectance follow from the mean electronic permittivity. The principal indices are listed lowest first, and the birefringence is their spread.", "Tensors have x along a and y in the plane of a and b, and a Born tensor is that of the atom at its site's listed position, with a row for each direction of the field.", "The listed frequencies are harmonic, at Γ and transverse, with each degenerate set given once. Stability away from Γ wasn't calculated.", "The static permittivity is for a cell that keeps its shape, so it leaves out any part from a piezoelectric strain.", "The values leave out spin–orbit coupling.", "The remaining notes are on the crystal's structure and ground state.", "r²SCAN+rVV10 puts Cu's and Ag's filled d levels too high, so such a compound's gap is typically 0.6 to 1.1 eV too narrow, and can close."], "caution": "Some of these results are doubtful; see the notes after them.", "structure": {"cell": {"a": 7.14, "b": 7.463, "c": 8.339}, "sites": [["Ag", "4i", 0, 0, 0.3208], ["Ba", "2b", 0.5, 0, 0], ["Sn", "2d", 0, 0.5, 0], ["Se", "8k", 0.205, 0.3019, 0.1738]], "relaxed_in": "r²SCAN+rVV10", "starting_structure": "a measured one from the Crystallography Open Database"}, "values": {"static_permittivity": 12.5, "electronic_permittivity": 7.19, "ionic_permittivity": 5.34, "refractive_index": 2.68, "principal_refractive_indices": [2.512, 2.7, 2.821], "birefringence": 0.309, "reflectance_below_the_gap": 0.209, "electronic_polarisability_Å3_per_formula_unit": 35.7, "static_permittivity_tensor": [[12.5, 0, 0], [0, 14.5, 0], [0, 0, 10.5]], "electronic_permittivity_tensor": [[7.96, 0, 0], [0, 7.29, 0], [0, 0, 6.31]], "born_charges_e": [{"site": "Ag", "mean": 1.08, "tensor": [[1.37, 0.01, 0], [0.18, 1.3, 0], [0, 0, 0.58]]}, {"site": "Ba", "mean": 2.82, "tensor": [[2.43, 0, 0], [0, 3.02, 0], [0, 0, 3.02]]}, {"site": "Sn", "mean": 2.95, "tensor": [[3.23, 0, 0], [0, 2.51, 0], [0, 0, 3.09]]}, {"site": "Se", "mean": -1.98, "tensor": [[-2.1, 0.54, -0.03], [0.31, -2.03, 0.18], [0.1, 0.21, -1.82]]}], "infrared_active_frequencies_cm-1": [35, 41, 42, 49, 60, 71, 85, 96, 103, 107, 127, 144, 190, 192, 236, 237, 238], "permittivity_that_each_adds": [0.0, 0.09, 0.21, 0.41, 1.33, 0.14, 0.24, 0.0, 0.62, 0.52, 0.73, 0.08, 0.26, 0.17, 0.15, 0.23, 0.16], "other_optical_frequencies_cm-1": [66, 103, 135, 194], "highest_polar_longitudinal_frequency_cm-1": 249}, "ground_state": {"method": "r²SCAN+rVV10", "program": "dft", "energy_above_hull_meV_per_atom": 0, "magnetic_order": "none"}, "notes_on_the_results": {"notes": ["The least direct gap is only 0.60 eV in r²SCAN, whose gaps are usually too narrow, so the electronic permittivity and the figures that follow from it may be too large. In our tests r²SCAN's ε∞ was 7% above measurement in GaAs, but 29% in Cu₂O, whose band edge has d states.", "Of the 5.34 that the ions add to the mean permittivity, 1.33 comes from the vibration at 60 cm⁻¹ (kinetic energy 31% Se, 29% Ag, 25% Ba and 14% Sn), 0.73 from that at 127 cm⁻¹ (67% Se, 21% Ba and 12% Sn) and 0.62 from that at 103 cm⁻¹ (70% Se and 25% Ba). The lowest vibration that adds 0.1 or more is at 42 cm⁻¹ (71% Ag, 14% Se and 13% Ba), and adds 0.21. The polar vibrations' mean frequency, weighted by what each adds and taken over inverse squares, is 76 cm⁻¹. That leaves out those under 42 cm⁻¹, which together add only 0.09.", "The lowest optical vibration's kinetic energy is 38% Ba, 34% Ag and 27% Se, and the highest one's 59% Se and 40% Sn."], "on_the_method": {"known_error": "In our tests against measurements, in r²SCAN, electronic permittivities over 5, in transition metals' compounds, were typically 16% too high (12 crystals), and static ones under 20 in those compounds were 13% off (10, mostly measured at room temperature)."}}, "run_times": {"this_property": ["r²SCAN+rVV10 finite-difference Γ-point phonons with their ground state (8 atoms, 192 k-points): 98 s on 16 vCPUs (AMD EPYC).", "r²SCAN DFPT permittivity and Born charges with their ground state (8 atoms, 192 k-points, 8×8×8 k-mesh for the density and further k-points of its own for the field's response): 73 s on 16 vCPUs (AMD EPYC).", "Together these used 46 vCPU-minutes."]}}